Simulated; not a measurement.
{"material": "R-3m PdCoO₂(0001) on C2/c Pd₅B₂(100)", "family": "joints between two conductors", "design": {"substrate": "Pd5B2", "film": "PdCoO2", "fit": 1}, "method": "One abrupt interface between two stoichiometric slabs in vacuum, at 0 K, with the film strained to the substrate. Indices are on the axes of each space group's standard setting. Each crystal was relaxed beforehand in r²SCAN+rVV10 in VASP. The learned potential PET-MAD ranked its faces and endings, and with D3 chose the arrangement, and but for magnetic metals and some other magnets set the film's thinning and inner displacements and each slab's far face, which DFT holds as they are. r²SCAN+rVV10 in our DFT code (PAW, 480 eV, dipole correction) relaxed up to 6 Å on each side of the interface, and the same atoms of each slab alone, for up to three pairs of endings. The values are those of the pair with the highest work of separation less the cost of its two cuts, which is the potential's less what the bare slabs gain in DFT.", "check_against_measurements": {"summary": "The works were compared with published values for 30 pairs. The 6 pairs of solid elements, whose values rest on estimated surface energies, were 0.27 J/m² off (root mean square), but the 24 of a metal on a carbide, nitride or boride, mostly measured as liquid drops and then raised by 28% (the median by which the solid metals' calculated surface energies exceed their liquids' measured surface tensions), were 1.3 J/m² too high on average, and their differences hardly beat predicting none (1.15 against 1.26 J/m²). The work functions of 41 faces, nearly all of elements, were 0.31 eV off, and 0.11 eV too low on average. Works between other compounds, and the distance, are unchecked. About a fifth of the library was added after this comparison: most of its magnets, ordered alloys and semimetals, every crystal of over 24 atoms, and those with Pr, Nd or a noble gas.", "properties": {"work of separation": {"bar": "missed, with an error in a change of 1.18 J/m², against a bar of 0.45 and 1.44 for predicting no change", "least_change_taken_as_resolved": "1.45 J/m²"}, "contact potential": {"bar": "missed, with an error in a change of 0.41 eV, against a bar of 0.30 and 0.82 for predicting no change", "least_change_taken_as_resolved": "0.45 eV"}}}, "warnings": ["Nothing tests how far the two crystals would react in time, or whether this interface could be grown. Other faces, endings or oxygen contents can give very different values."], "substrate": {"formula": "Pd5B2", "space_group": "C2/c", "lattice_lengths_A": [12.818, 4.963, 5.477], "face": "(100)", "cells_in_the_ending": 1, "outer_planes_before_relaxing": "Pd₂B₂, Pd₂ at 1.5 Å, Pd₂ at 2.4 Å", "on_the_relaxed_bare_face": "each element's outermost atom lies at a depth of 0.0 Å for Pd and 0.4 Å for B", "bare_work_function_eV": 4.85}, "film": {"formula": "PdCoO2", "space_group": "R-3m", "lattice_lengths_A": [2.817, 2.817, 17.74], "face": "(0001)", "cells_in_the_ending": 1, "outer_planes_before_relaxing": "Pd, O at 2.0 Å, Co at 3.0 Å", "on_the_relaxed_bare_face": "each element's outermost atom lies at a depth of 0.0 Å for Pd, 2.0 Å for O and 3.0 Å for Co", "note": "The lattice lengths are the unstrained crystal's, and the bare levels the strained film's.", "bare_work_function_eV": 4.54}, "fit": "4 cells of PdCoO₂(0001) on 1 of Pd₅B₂(100), with [10-10] along [010], in 27.2 Å² and 60 atoms; the film is strained by +1.7% and −2.8% in the plane and +0.4% along its normal", "values": {"work_of_separation_J_per_m2": 4.29, "shortest_distance_across_A": 2.07, "contact_potential_eV": -0.31}, "standard_errors": {}, "definitions": {"work_of_separation_J_per_m2": "The energy to part the interface into two relaxed slabs, with the film still strained.", "shortest_distance_across_A": "The shortest distance between an atom of the substrate and one of the film.", "contact_potential_eV": "The film's work function less the substrate's, on the bare faces that join."}, "search": ["the learned potential PET-MAD, with D3's dispersion, relaxed 48 placings of 6 pairs of endings, and has a work of separation of 4.30 J/m² for this one", "Pd₅B₂ ends, before relaxing and in one cell of its face, in Pd₂B₂, Pd₂ at 1.5 Å, Pd₂ at 2.4 Å", "PdCoO₂ ends, before relaxing and in one cell of its face, in Pd, O at 2.0 Å, Co at 3.0 Å"], "other_endings": ["in the same DFT with Pd₅B₂ ending in Pd₂, Pd₂B₂ at 1.3 Å, Pd₂ at 2.7 Å, which ranks 0.52 J/m² behind: contact potential −0.37 eV and work of separation 3.76 J/m², with a bare work function of 4.91 eV for Pd₅B₂ and Pd–Pd nearest across (its joined cell's furthest atom, of Pd, moved 1.30 Å; less sure, for a rearranged joined cell and a rearranged bare slab)", "in the same DFT with Pd₅B₂ ending in Pd₂, Pd₂B₂ at 1.4 Å, Pd₂ at 2.7 Å, which ranks 0.61 J/m² behind: contact potential +0.31 eV and work of separation 3.71 J/m², with a bare work function of 4.23 eV for Pd₅B₂ and Pd–Pd nearest across (its joined cell's furthest atom, of Pd, moved 1.01 Å; less sure, for the start of a reaction or of mixing and a slab that may have changed form)"], "bonding": "shortest distance across 2.07 Å (Pd–B, the film's atom first); contacts within 1.17 times their covalent radii and 0.7 Å of both atoms' shortest: Pd–B 22.1 per nm² at 2.07–2.40 Å, Pd–Pd 14.7 per nm² at 2.60–2.69 Å", "structure": {"cell_A": [[4.963, 0.0, 0.0], [0.0, 5.477, 0.0], [0.0, 0.0, 38.4]], "symbols": "Pd Pd Pd Pd B B Pd Pd Pd Pd B B Pd Pd Pd Pd Pd Pd B B Pd Pd Pd Pd B B Pd Pd O Co O Pd O Co O Pd O Co O Pd O Co O Pd O Co O Pd O Co O Pd O Co O Pd O Co O Pd", "substrate_atoms": 28, "positions_from_the_learned_potential_A": [[4.6, 5.37, 7.66], [0.36, 2.63, 7.66], [2.89, 1.83, 8.79], [2.07, 4.57, 8.79], [4.02, 3.72, 8.94], [0.94, 0.98, 8.93], [4.65, 5.24, 10.31], [0.32, 2.5, 10.31], [2.81, 3.35, 11.23], [2.15, 0.61, 11.23], [3.49, 4.93, 12.46], [1.47, 2.19, 12.46], [4.5, 1.35, 12.71], [0.46, 4.09, 12.71], [2.13, 0.57, 13.93], [2.83, 3.31, 13.93], [0.45, 2.55, 15.3], [4.52, 5.29, 15.29], [1.51, 4.42, 15.34], [3.46, 1.69, 15.33], [2.07, 0.57, 16.56], [2.9, 3.31, 16.56], [0.39, 4.09, 17.94], [4.59, 1.35, 17.94], [0.98, 0.27, 19.32], [4.01, 3.02, 19.33], [2.08, 2.04, 18.8], [2.9, 4.78, 18.79], [4.09, 3.23, 30.74], [4.93, 1.86, 29.86], [0.81, 0.49, 28.87], [0.8, 0.49, 26.91], [0.79, 0.49, 24.91], [4.14, 3.22, 23.95], [0.01, 1.85, 22.96], [4.93, 1.79, 20.73], [4.09, 0.49, 30.74], [4.93, 4.6, 29.86], [0.81, 3.23, 28.87], [0.8, 3.23, 26.91], [0.79, 3.22, 24.92], [4.14, 0.48, 23.94], [0.02, 4.59, 22.96], [0.06, 4.53, 20.73], [1.6, 4.6, 30.74], [2.44, 3.23, 29.86], [3.29, 1.86, 28.87], [3.29, 1.86, 26.91], [3.29, 1.85, 24.92], [1.64, 4.59, 23.96], [2.5, 3.23, 23.03], [2.57, 3.28, 21.02], [1.6, 1.86, 30.74], [2.44, 0.49, 29.86], [3.29, 4.6, 28.87], [3.29, 4.59, 26.91], [3.29, 4.59, 24.92], [1.64, 1.86, 23.96], [2.49, 0.49, 23.03], [2.41, 0.54, 21.02]], "relaxed_positions_A": [[4.6, 5.37, 7.66], [0.36, 2.63, 7.66], [2.89, 1.83, 8.79], [2.07, 4.57, 8.79], [4.02, 3.72, 8.94], [0.94, 0.98, 8.93], [4.65, 5.24, 10.31], [0.32, 2.5, 10.31], [2.81, 3.35, 11.23], [2.15, 0.61, 11.23], [3.49, 4.93, 12.46], [1.47, 2.19, 12.46], [4.5, 1.35, 12.71], [0.46, 4.09, 12.71], [2.13, 0.57, 13.93], [2.83, 3.31, 13.93], [0.44, 2.53, 15.28], [4.52, 5.27, 15.28], [1.5, 4.42, 15.34], [3.46, 1.68, 15.34], [2.08, 0.56, 16.57], [2.89, 3.3, 16.57], [0.38, 4.07, 17.89], [4.59, 1.33, 17.88], [0.96, 0.25, 19.26], [4.01, 2.98, 19.24], [2.06, 2.06, 18.82], [2.91, 4.8, 18.83], [4.09, 3.24, 30.79], [4.93, 1.86, 29.91], [0.82, 0.49, 28.92], [0.81, 0.49, 26.96], [0.79, 0.49, 24.96], [4.14, 3.23, 23.99], [0.01, 1.86, 22.99], [4.92, 1.85, 20.71], [4.09, 0.5, 30.79], [4.93, 4.6, 29.91], [0.82, 3.23, 28.92], [0.81, 3.23, 26.96], [0.8, 3.23, 24.96], [4.14, 0.49, 23.98], [0.02, 4.6, 22.99], [0.05, 4.58, 20.72], [1.61, 4.6, 30.79], [2.45, 3.23, 29.91], [3.3, 1.86, 28.92], [3.29, 1.86, 26.96], [3.29, 1.86, 24.96], [1.64, 4.6, 24.0], [2.5, 3.23, 23.07], [2.56, 3.32, 21.04], [1.61, 1.87, 30.79], [2.45, 0.5, 29.91], [3.3, 4.6, 28.92], [3.29, 4.6, 26.96], [3.29, 4.6, 24.96], [1.64, 1.86, 24.0], [2.49, 0.49, 23.07], [2.39, 0.58, 21.04]], "largest_force_eV_per_A": 0.022}, "run_times": ["structure search with the learned potential PET-MAD and D3 (60 atoms): 206 s on 16 vCPUs (AMD EPYC).", "r²SCAN+rVV10 relaxation of a slab in our DFT code, 7 runs (28 to 60 atoms): 50 to 710 s each on 16 vCPUs (Intel Xeon).", "r²SCAN+rVV10 single point of a slab in our DFT code, 7 runs (28 to 60 atoms): 40 to 252 s each on 16 vCPUs (Intel Xeon)."]}